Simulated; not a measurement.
{"formula": "PdSbSe", "space_group": "P2_13", "property": "pair of antisites", "of": {"defect": "Pd and Sb on each other's sites", "charge": 0}, "method": {"name": "r²SCAN supercell, relaxed in a fixed cell", "program": "dft", "known_error": "It wasn't checked against measurement; in our tests larger cells changed it by up to 0.52 eV, and may change it by more where the two atoms aren't neighbours or leave their sites."}, "notes": ["Two nearby atoms of unlike elements, from among Pd and Sb, were exchanged in a supercell of 48 atoms that repeats every 11.1 Å, and all atoms were relaxed in the fixed cell.", "The values leave out spin–orbit coupling."], "values": {"energy_to_exchange_two_nearby_atoms_eV": 2.27}, "structure": {"cell": {"a": 6.389}, "sites": [["Pd", "4a", 0.2515, 0.2515, 0.2515], ["Sb", "4a", 0.6283, 0.6283, 0.6283], ["Se", "4a", 0.8675, 0.8675, 0.8675]], "relaxed_in": "r²SCAN", "starting_structure": "a measured one from the Crystallography Open Database"}, "ground_state": {"method": "r²SCAN", "program": "dft", "energy_above_hull_meV_per_atom": 0, "magnetic_order": "none"}, "notes_on_the_results": {"notes": ["The pair is Pd–Sb (2.66 Å), whose exchange takes 2.27 eV.", "The mean distance to the atoms that were nearest to each site goes from 2.66 to 3.05 Å with Sb on Pd's site (1 Pd, 2 Sb and 3 Se, which end at 2.57 to 3.86 Å) and from 2.66 to 2.63 Å with Pd on Sb's site (1 Sb, 2 Pd and 1 Se, which end at 2.48 to 2.74 Å). Those atoms are each site's nearest before the swap, and needn't be so afterwards. The distances that shorten by 0.4 Å or more, to under 3.6 Å, are 1 Pd–Se from 3.63 to 2.65 Å, 1 Pd–Sb from 3.91 to 2.92 Å, 1 Pd–Pd from 4.11 to 3.03 Å, 1 Pd–Sb from 3.91 to 3.46 Å and 1 Sb–Se from 4.10 to 3.40 Å. In all, 1 Sb and 1 Pd move by 1.2 Å.", "A learned potential (PET-OMat) gave DFT its first guess, and found no other low minimum by pushing the atoms around this pair, leaving aside any in which it goes back."]}, "run_times": {"this_property": ["The learned potential PET-OMat, relaxations of a supercell with an antisite pair (48 atoms, 1 defect position): 65 s on 16 vCPUs (AMD EPYC).", "r²SCAN relaxation in a fixed cell, 2 runs (48 atoms, 3×3×3 k-mesh): 1.8 min (4 steps) and 1.9 min (5 steps) on 16 vCPUs (AMD EPYC).", "r²SCAN single point, 4 runs: from 17 s (12 atoms, 864 k-points) to 5.3 min (48 atoms, 6×6×6 k-mesh) on 16 vCPUs (AMD EPYC), summing to 10 min.", "r²SCAN single point (12 atoms, 108 k-points): 11 s on 4 vCPUs (AMD EPYC).", "Together these used 4.1 vCPU-hours.", "Its runs, timed or not, include those on the perfect crystal."]}}